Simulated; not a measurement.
{"formula": "Cu2SnS3", "space_group": "Cc", "property": "point defect", "of": {"defect": "N on S's site", "site": ["S", "4a", 0.371, 0.0904, 0.1171]}, "method": {"name": "r²SCAN supercell at one k-point, searched from several starting structures in PBEsol, corrected for its size, and set against HSE06's band edges", "program": "VASP 6.6.1, with our DFT code for the band edges and the permittivity, and pydefect 0.10.1 for the correction", "known_error": "Twenty-four acceptors' levels were 0.26 eV from measured ones on average, and mostly too deep; formation energies were 0.5 eV off for Schottky and Frenkel pairs, nearly all in halides, and a like calculation of neutral oxygen vacancies was 0.8 eV off; those tests had no host whose gap r²SCAN closes."}, "notes": ["N₂ is taken as no richer than at 1000 K and 1 bar, and all else is at 0 K.", "The values leave out spin–orbit coupling.", "The remaining notes are on the crystal's structure and ground state.", "r²SCAN puts Cu's and Ag's filled d levels too high, so such a compound's gap is typically 0.6 to 1.1 eV too narrow, and can close."], "caution": "Some of these results are doubtful; see the notes after them.", "values": {"host_band_gap_eV": 0.57, "stable_charges": [0, -1], "further_charges_may_be_stable": true, "transition_levels": [{"charges": "0/-1", "above_valence_band_eV": null, "below_conduction_band_eV": null}], "formation_energy_with_fermi_level_at_valence_band_top_eV": {"0": null, "-1": 2.44}, "formation_energy_with_fermi_level_in_mid_gap_eV": 2.16, "growth_for_these_energies": {"favours_the_defect": "most", "chemical_potentials_from_elements_at_0_K_eV": {"N": -1.03, "S": -0.84}, "in_equilibrium_with": ["the phases into which the crystal would decompose, in its place", "elemental Cu", "N₂ gas at 1000 K and 1 bar", "solid SnS from the Materials Project"]}}, "structure": {"cell": {"a": 6.642, "b": 11.502, "c": 6.665, "beta": 109.64}, "sites": [["Cu", "4a", 0, 0.0819, 0], ["Cu", "4a", 0.0098, 0.2477, 0.4995], ["Sn", "4a", 0.0211, 0.4072, 0.0168], ["S", "4a", 0.371, 0.0904, 0.1171], ["S", "4a", 0.3756, 0.2606, 0.6352], ["S", "4a", 0.4062, 0.4155, 0.1353]], "relaxed_in": "r²SCAN", "starting_structure": "a measured one from the Crystallography Open Database"}, "ground_state": {"method": "r²SCAN", "program": "our DFT code", "energy_above_hull_meV_per_atom": 19, "magnetic_order": "none"}, "notes_on_the_results": {"notes": ["Charges from +1 to −1 were calculated, in a supercell of 48 atoms whose images lie 10.2 Å apart. There, at one mean-value k-point, away from Γ, VASP relaxed eight defect structures with PBEsol, and then, with r²SCAN, the best at each charge that the defect held. A relaxation stops, often at its first step in the second functional, once it is predicted to gain under 4 meV more in the first or 8 meV in the second, and that gain is counted. One that runs out of steps may have up to 50 meV left. The size correction (after Kumagai and Oba) uses a static permittivity of 13.9 to 14.7 by axis, from our DFT code's perturbation theory with r²SCAN. That functional gives this crystal next to no gap, so the permittivity is a rough one, from a coarse k-mesh that avoids the points of high symmetry. Of three sites it is on the one that is lowest at a charge of −1, by 0.55 and 0.63 eV in PBEsol. Its other charges were started only there, and on another site its levels may differ.", "Aligned by the mean electrostatic potential, HSE06's valence-band top lies 0.61 eV below r²SCAN's, and its conduction-band bottom 0.06 eV below r²SCAN's, whose gap is 0.02 eV with the supercell's settings. Since its bands meet or nearly do, r²SCAN's edges needn't be the same states as HSE06's, so whatever rests on them is rough. Unless it is said below, a deep level stays put while those edges move, so its depth changes by that edge's shift.", "The level (0/−1) isn't settled: at a charge of 0, no state was found that holds its hole, but with a calculated band mass of 2.7 free-electron masses that would be bound too tightly for a hydrogen-like model. It isn't known whether the defect can turn positive.", "At a charge of −1, it has 2 Cu at 2.03 Å and 2 Sn at 2.11 Å, where S had 2 Cu at 2.33 Å and 2 Sn at 2.51 Å.", "These energies put the crystal 19 meV per atom above its competing phases of other formulas, which is within the functional's error, so it is taken as level with them, which narrows the chemical potentials' range or fixes them.", "These further numbers aren't settled. With a calculated band mass of 2.7 free-electron masses, a hydrogen-like model would bind the hole at a charge of 0 by roughly 0.17 eV, though it doesn't hold for so tight an orbit.", "These numbers aren't settled, and are only for information. With the Fermi level at the valence-band top, the formation energy came out at 2.27 eV or less at a charge of 0. A bound isn't a run's energy, but that of the next charge with a weakly bound carrier added.", "With so narrow a gap in r²SCAN the bands are far from parabolic, so the band mass is rough, and so is a shallow level's depth. Only the nearest neighbours are listed, so longer bonds may be left out."]}, "run_times": {"this_property": ["Our DFT code, r²SCAN single point, 2 runs (12 atoms): 12 s (36 k-points) and 23 s (180 k-points) on 4 vCPUs (AMD EPYC).", "Our DFT code, HSE06 single point with band energies, 2 runs (12 atoms, 4×4×4 k-mesh): 2.0 min (bands at 4 k-points) and 2.3 min (bands at 5 k-points) on 16 vCPUs (AMD EPYC).", "Our DFT code, HSE06 single point (12 atoms, 4×4×4 k-mesh): 76 s on 16 vCPUs (AMD EPYC).", "Our DFT code, r²SCAN single point with band energies (12 atoms, 84 k-points, bands at 4 k-points): 12 s on 4 vCPUs (AMD EPYC).", "Our DFT code, r²SCAN DFPT permittivity and Born charges with their ground state (12 atoms, 36 k-points): 3.0 min on 16 vCPUs (AMD EPYC).", "Our DFT code, r²SCAN DFPT Γ-point phonons with their ground state (12 atoms, 36 k-points): 22 min on 16 vCPUs (AMD EPYC).", "pydefect, finite-size charge corrections, 7 runs: 2 to 3 s each on 4 vCPUs (AMD EPYC), summing to 15 s.", "Its runs, timed or not, include those on the perfect crystal, and any on an element, but not those behind its hull of competing phases."]}}